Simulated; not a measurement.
{"formula": "LaMoAsO", "space_group": "P4/nmm", "property": "surface energy and work function", "of": {"face": "(0 0 1)", "terminations": ["As, with 2 Mo at 1.67 Å beneath it as cut", "La, with 2 O at 1.27 Å beneath it as cut"]}, "method": {"name": "r²SCAN on a slab", "program": "dft", "known_error": "In our r²SCAN tests, work functions were 0.2 eV too low on average and up to 0.7 (37 faces of 16 crystals), and five elements' mean surface energies within 21% of measurement; compounds' are untested."}, "notes": ["The surface stress is rough: in our test on one face of a metal, it went from 0.8 to 1.9 N/m with the mesh and the thickness.", "The cut breaks 25.3 La–As (3.34 Å) bonds per nm², for the two new faces together.", "The slab's two sides differ, so its energy and stress are their means, and any pair of numbers is in the order of the terminations.", "The slab is bare and stoichiometric. A learned potential (PET-OMat) chose its cut and starting positions, from which r²SCAN relaxed it, with its middle held. A reconstruction may have been missed, and no other thickness was tried."], "structure": {"origin_choice": 2, "cell": {"a": 3.974, "c": 9.513}, "sites": [["La", "2c", 0.25, 0.25, 0.3666], ["Mo", "2a", 0.75, 0.25, 0], ["As", "2c", 0.25, 0.25, 0.824], ["O", "2b", 0.75, 0.25, 0.5]], "relaxed_in": "r²SCAN", "starting_structure": "a calculated one from the Open Quantum Materials Database", "slab": {"atoms": 16, "thickness_A": 19.0, "surface_cell": {"a": 3.97, "b": 3.97, "gamma": 90.0}}}, "values": {"mean_surface_energy_J_per_m2": 1.36, "work_function_eV": [5.27, 3.5], "mean_tensile_surface_stress_averaged_over_directions_N_per_m": 0.1, "outer_atoms_move_out_from_slab_middle_A": [{"As": 0.0}, {"La": -0.23}]}, "ground_state": {"method": "r²SCAN", "program": "dft", "energy_above_hull_meV_per_atom": 0, "magnetic_order": "none"}, "run_times": {"this_property": ["The learned potential PET-OMat, first guess at the structure, which DFT may not use (8 atoms): 7 s on 4 vCPUs (Intel Xeon).", "The learned potential PET-OMat, screening and relaxations of candidate slabs, 3 runs (at most 96 atoms): from 32 s (1 face) to 2.8 min (12 faces) on 16 vCPUs, summing to 3.9 min.", "r²SCAN relaxation in a fixed cell, 3 runs (cell with vacuum): from 24 s (16 atoms, 100 k-points, 5 steps) to 3.1 min (48 atoms, 20 k-points, 7 steps) on 16 vCPUs (AMD EPYC), summing to 4.2 min.", "r²SCAN single point, 4 runs: from 16 s (16 atoms, 196 k-points, cell with vacuum) to 2.0 min (48 atoms, 42 k-points, cell with vacuum) on 16 vCPUs (AMD EPYC), summing to 3.6 min.", "r²SCAN single point, 2 runs (8 atoms): 24 s (1,372 k-points) and 69 s (1,540 k-points) on 4 vCPUs (AMD EPYC).", "Together these used 3.2 vCPU-hours.", "These runs were for 3 cuts of its faces together."]}}